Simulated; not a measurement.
{"formula": "ZnTe", "space_group": "F-43m", "property": "point defect", "of": {"defect": "H on Te's site"}, "method": {"name": "r²SCAN+rVV10 supercell at one k-point, searched from several starting structures in PBEsol, corrected for its size, and set against HSE06's band edges, with the energies of the states that are stable or nearly so from a larger supercell of 128 atoms", "program": "VASP 6.6.1, with our DFT code for the band edges and the permittivity, and pydefect 0.10.1 for the correction", "known_error": "This sort of defect wasn't checked systematically, but donors' levels deeper than 0.1 eV were 0.4 eV from measured ones on average, and anion vacancies' 0.6 eV; formation energies were 0.5 eV off for Schottky and Frenkel pairs, nearly all in halides, and a like calculation of neutral oxygen vacancies was 0.8 eV off; those tests had no larger supercell."}, "notes": ["Charges from +1 to −3 were calculated, in a supercell of 54 atoms whose images lie 12.9 Å apart. There, at one mean-value k-point, away from Γ, VASP relaxed 23 defect structures with PBEsol, and then, with r²SCAN+rVV10, the best at each charge that the defect held. A relaxation stops, often at its first step in the second functional, once it is predicted to gain under 4 meV more in the first or 8 meV in the second, and that gain is counted. One that runs out of steps may have up to 50 meV left. The size correction (after Kumagai and Oba) uses a static permittivity of 10.3.", "H₂ is taken as no richer than at 1000 K and 1 bar, and all else is at 0 K.", "The remaining notes are on the crystal's structure and ground state.", "The gap in r²SCAN+rVV10 is typically 20 to 30% too narrow, by our tests.", "With spin–orbit coupling a gap in r²SCAN+rVV10 is usually too narrow, so it needn't be nearer the real one than the gap without."], "caution": "Some of these results are doubtful; see the notes after them.", "values": {"host_band_gap_eV": 2.32, "stable_charges": [1, -1, -2, -3], "transition_levels": [{"charges": "+1/-1", "above_valence_band_eV": 1.28, "below_conduction_band_eV": 1.04}, {"charges": "-1/-2", "above_valence_band_eV": 1.73, "below_conduction_band_eV": 0.59}, {"charges": "-2/-3", "above_valence_band_eV": 2.3, "below_conduction_band_eV": 0.02}], "formation_energy_with_fermi_level_at_valence_band_top_eV": {"+1": 1.74, "0": 3.45, "-1": 4.31, "-2": 6.03, "-3": 8.34}, "formation_energy_with_fermi_level_in_mid_gap_eV": 2.9, "growth_for_these_energies": {"favours_the_defect": "most", "chemical_potentials_from_elements_at_0_K_eV": {"H": -0.71, "Te": -1.07}, "in_equilibrium_with": ["H₂ gas at 1000 K and 1 bar", "elemental Zn"]}, "unpaired_electrons": {"+1": 0, "-1": 0, "-2": 1, "-3": 0}, "capture_of_a_carrier": {"charge_before": 0, "captures": "electron", "zero_phonon_line_eV": 1.47, "relaxation_energy_eV": 1.22, "mean_phonon_energy_meV": null, "huang_rhys_factor": null, "classical_barrier_to_nonradiative_capture_eV": null, "emission_peak_if_radiative_eV": null, "emission_width_at_300_K_eV": null}}, "structure": {"cell": {"a": 6.082}, "sites": [["Zn", "4a", 0, 0, 0], ["Te", "4c", 0.25, 0.25, 0.25]], "relaxed_in": "r²SCAN+rVV10", "starting_structure": "a measured one from the Crystallography Open Database"}, "ground_state": {"method": "r²SCAN+rVV10", "program": "our DFT code", "energy_above_hull_meV_per_atom": 0, "magnetic_order": "none"}, "notes_on_the_results": {"notes": ["Aligned by the mean electrostatic potential, HSE06's valence-band top lies 0.26 eV below r²SCAN+rVV10's, and its conduction-band bottom 0.22 eV above r²SCAN+rVV10's, whose gap is 1.84 eV with the supercell's settings. These values leave out spin–orbit coupling, which narrows the ground state's gap by 0.28 eV. Unless it is said below, a deep level stays put while those edges move, so its depth changes by that edge's shift.", "With r²SCAN+rVV10, VASP also relaxed the states that are stable or nearly so in a larger supercell, of 128 atoms whose images lie 17.2 Å apart, and corrected them likewise. That changed their energies by −0.02 eV at +1, +0.05 eV at 0, +0.17 eV at −1, +0.15 eV at −2 and +0.20 eV at −3. The results include those changes, while the structures, the relaxation that follows a capture and any other state's energy are the first cell's. Counting from the valence-band top, the first cell alone gave (+1/−1) at 1.19 eV; (−1/−2) at 1.75 eV; (−2/−3) at 2.25 eV.", "The level (+1/−1) takes more than one electron at once (negative U), and there the charge 0 lies 0.43 eV higher.", "At a charge of +1, it has 2 Zn at 1.78 Å, where Te had 4 Zn at 2.63 Å (of which 2 Zn are now 3.92 to 3.95 Å away), and lies 1.0 Å off the site. At a charge of −1, it has 2 Zn at 1.63 to 1.73 Å, where Te had 4 Zn at 2.63 Å (of which 2 Zn are now 3.53 to 3.78 Å away), and lies 1.4 Å off the site, and one Zn atom has moved 1.8 Å towards the defect's site. At a charge of −2, with one unpaired electron and 59% of the atoms' spin on three Zn, it has 2 Zn at 1.61 to 1.64 Å, where Te had 4 Zn at 2.63 Å (of which 2 Zn are now 3.22 to 3.76 Å away), and lies 1.5 Å off the site, and one Zn atom has moved 2.8 Å towards the defect's site. At a charge of −3, it has 3 Zn at 1.62 to 2.56 Å, where Te had 4 Zn at 2.63 Å (of which 1 Zn is now 3.74 Å away), and lies 1.6 Å off the site, and one Zn atom has moved 2.8 Å towards the defect's site.", "At a charge of 0 the defect can capture an electron from the conduction-band bottom, which frees 1.47 eV. The atoms then rearrange, by 9.9 amu^½ Å in mass-weighted distance, and give 1.22 eV to phonons, so the emission peaks at 0.24 eV. Of that relaxation, 0.06 eV is the correction for the cell's size, mostly for the ions' polarisation beyond it. The motion and its forces are only those within the cell. An atom moves by 1.5 Å or more, so that distance is too long if a like site lies nearer. By the forces that set off that motion, the phonons' mean energy is 24 meV, and so the Huang–Rhys factor is 50. That makes the band 0.41 eV wide at half its height in the cold, and 0.61 eV at 300 K. The two states' parabolas cross 0.01 eV up, which is the classical barrier to capture without light. Any error in HSE06's gap passes into these energies. This capture is at the level (0/−1), 0.86 eV above the valence-band top and 1.47 eV below the conduction-band bottom. That isn't among the levels above, since the state at a charge of 0 misses being stable by 0.43 eV where it comes nearest. In that state, with one unpaired electron and 33% of the atoms' spin on one Zn, it has 2 Zn at 1.70 to 1.78 Å, where Te had 4 Zn at 2.63 Å (of which 2 Zn are now 3.20 to 3.79 Å away), and lies 1.0 Å off the site, and one Zn atom has moved 0.7 Å towards the defect's site. One pair of parabolas doesn't describe so long a move, so the phonons' energy, the Huang–Rhys factor and the barrier can't be trusted. By these energies so much of what the capture frees goes to phonons that it would hardly give light, so its peak and width are only for information. In our tests in GaN, this method's emission peaks were 0.15 to 0.9 eV too low.", "That near the conduction-band bottom, and at so high a charge, (−2/−3) may not lie in the gap at all, given the error of the correction for the cell's size.", "These further numbers aren't settled. At a charge of 0 the search for a trapped hole found one that is bound by 0.71 eV, but only 22% of it lies on its leading atom. The distortion that traps the hole costs 0.51 eV, so that its light would peak at 1.10 eV.", "The size correction reaches 2.0 eV in the first supercell, so the energy at a charge of −3 is less sure. The level (−2/−3) lies inside r²SCAN's own conduction band, and would leave the gap if it moved with that edge to HSE06's. Only the nearest neighbours are listed, so longer bonds may be left out.", "The functionals r²SCAN+rVV10, HSE06 and DD-RSH-CAM agree that this defect can turn positive (a donor level) or negative (an acceptor level), but not on its charges: in r²SCAN+rVV10 and DD-RSH-CAM it is stable at a charge of +1, −1, −2 and −3; in HSE06 at +1, −1 and −2. A level counts here however deep it is, and needn't dope the crystal. Of the levels that can be compared, (−1/−2) differs most: r²SCAN+rVV10, HSE06 and DD-RSH-CAM put it 75%, 86% and 84% of the way up their gaps, and differ by 11% of the gap. These results aren't independent: each hybrid starts from r²SCAN+rVV10's structures and spins and tries no other charge, and r²SCAN+rVV10 takes HSE06's band edges."]}, "run_times": {"this_property": ["Our DFT code, r²SCAN single point, 2 runs (2 atoms): 4 s (6×6×6 k-mesh) and 5 s (9×9×9 k-mesh) on 4 vCPUs (AMD EPYC).", "Our DFT code, r²SCAN single point with band energies, 3 runs (2 atoms): from 3 s (6×6×6 k-mesh, bands at 9 k-points) to 4 s (6×6×6 k-mesh, bands at 45 k-points) on 4 vCPUs (AMD EPYC), summing to 10 s.", "Our DFT code, HSE06 single point with band energies (2 atoms, 6×6×6 k-mesh, bands at 3 k-points): 14 s on 16 vCPUs (AMD EPYC).", "Our DFT code, r²SCAN DFPT Γ-point phonons, permittivity and Born charges with their ground state (2 atoms, 7×7×7 k-mesh, further k-points of its own for the field's response): 13 s on 4 vCPUs (AMD EPYC).", "pydefect, finite-size charge corrections, 36 runs: 1 to 5 s each on 4 vCPUs, summing to 80 s.", "Its runs, timed or not, include those on the perfect crystal, and any on an element, but not those behind its hull of competing phases."]}}